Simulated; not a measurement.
{"formula": "Bi2S3", "space_group": "Pnma", "property": "relaxed structure and ground state", "method": {"name": "PBE+D3", "program": "dft", "in_general": "The crystal is relaxed with density functional theory in a plane-wave PAW code, using PBE+D3, with spin. That is PBE, a GGA functional, with the D3(BJ) correction for dispersion forces. DFT starts from a learned potential's guess (PET-MAD or PET-OMat) where that lies near the starting structure, and from the starting structure too where the guess goes far. A few collinear magnetic orders are tried wherever a moment survives, and the relaxation keeps the starting symmetry unless such an order lowers it. All this is at 0 K, for perfectly ordered crystals, without zero-point energy, spin–orbit coupling or a Hubbard U.", "caveats": ["Spin–orbit coupling, which is left out, may narrow or close this gap. In our tests on 266 insulators with bismuth, pooled over methods from PBE and r²SCAN to hybrids and G₀W₀, it took 0.45 eV off the gap in the median, and up to 1.7."]}, "structure": {"cell": {"a": 11.134, "b": 3.98, "c": 10.966}, "sites": [["Bi", "4c", 0.0053, 0.25, 0.1751], ["Bi", "4c", 0.3334, 0.25, 0.9684], ["S", "4c", 0.0505, 0.25, 0.6295], ["S", "4c", 0.2184, 0.25, 0.3044], ["S", "4c", 0.3776, 0.25, 0.5576]], "relaxed_in": "PBE+D3", "starting_structure": "a measured one from the Crystallography Open Database", "before_relaxation": {"space_group": "Pnma", "cell": {"a": 11.354, "b": 3.991, "c": 11.188}, "sites": [["Bi", "4c", 0.0167, 0.25, 0.1744], ["Bi", "4c", 0.3408, 0.25, 0.9659], ["S", "4c", 0.0492, 0.25, 0.6287], ["S", "4c", 0.2171, 0.25, 0.308], ["S", "4c", 0.3752, 0.25, 0.5575]]}}, "values": {"volume_Å3_per_atom": 24.3, "density_g_per_cm3": 7.03, "formation_energy_eV_per_atom": -0.441, "band_gap_eV": 1.21, "least_direct_gap_eV": 1.29, "magnetic_order": "none"}, "measured": ["Measured at an unlisted temperature: a = 11.354 Å, b = 3.991 Å and c = 11.188 Å (Kyono and Kimata, American Mineralogist 89, 932, 2004; COD 9003474). The relaxed volume is 4.2% smaller. In the measured cell, the relaxed fractional coordinates put every atom within 0.13 Å of its measured place."], "notes_on_the_results": {"notes": ["Relaxed Bi₂S₃: space group Pnma, 20 atoms in the primitive cell, 24.30 Å³ per atom, 7.03 g/cm³", "Neighbours: Bi1 has 7 S at 2.71 to 3.20 Å. Bi2 has 7 S at 2.64 to 3.23 Å. S1 has 5 Bi (1 at 2.64, 2 at 2.96 and 2 at 2.99 Å). S2 has 4 Bi (2 at 2.74, 1 at 2.76 and 1 at 3.20 Å). S3 has 5 Bi (2 at 2.71, 1 at 2.92 and 2 at 3.23 Å). The shortest Bi–Bi distance is 3.98 Å.", "The strongest bonds, judged by their lengths, form layers, and the shortest contact between those is Bi–S at 3.20 Å.", "Formation energy: −0.441 eV per atom, from rhombohedral Bi (space group R-3m) and orthorhombic S₈ (space group Fddd).", "Magnetism: no moments survive from a start with parallel spins.", "Band gap (PBE+D3): 1.21 eV, indirect, from a point near k = (0.28, 0, 0) to Γ. At their nearest, the two edges' k-points lie 0.16 Å⁻¹ apart. The least direct gap is 1.29 eV, at a point near k = (0, 0, 0.11). Spin–orbit coupling, which is left out, may narrow or close this gap. In our tests on 266 insulators with bismuth, pooled over methods from PBE and r²SCAN to hybrids and G₀W₀, it took 0.45 eV off the gap in the median, and up to 1.7. Here k is in the reciprocal axes of the conventional cell."]}, "run_times": {"this_calculation": ["PBE+D3 single point (20 atoms, 20 k-points, spin-polarised): 31 s on 4 vCPUs (Intel Xeon).", "PBE+D3 relaxation (20 atoms, 20 k-points, 10 steps): 1.7 min on 4 vCPUs (Intel Xeon).", "PBE+D3 relaxation (20 atoms, 90 k-points, 4 steps): 36 s on 16 vCPUs (Intel Xeon).", "PBE+D3 single point with band energies (20 atoms, 20 k-points, bands at 59 k-points): 21 s on 16 vCPUs (Intel Xeon).", "PBE+D3 single point with band energies, 4 runs (20 atoms, 20 k-points): from 11 s (bands at 10 k-points) to 42 s (bands at 17 k-points) on 4 vCPUs (Intel Xeon), summing to 2.0 min.", "s-dftd3, D3 dispersion energies at several volumes (20 atoms): 1 s on 4 vCPUs (AMD EPYC).", "Together these used 32 vCPU-minutes."]}}